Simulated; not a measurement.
{"formula": "Li2ZnGe", "space_group": "F-43m", "property": "Raman spectrum", "method": {"name": "harmonic modes at Γ, from force constants, Born charges and Raman tensors by perturbation theory in r²SCAN, with Placzek's formula for a powder's areas at 532 nm and 300 K, off resonance", "program": "The DFT code, with our own scripts for the modes, their symmetries and their areas", "known_error": "In our tests on 40 insulators, half of 110 measured Raman lines were met within 1.4%, and nine in ten within 7%."}, "notes": ["Strongest means of largest area. Widths aren't calculated, and a narrow line may stand taller.", "Only a few kinds of bond are examined in naming a mode's motion, so it may also stretch others.", "Polar modes are given at their transverse frequencies, with only the Raman area that is scattered within about 15 cm⁻¹ of those. Their longitudinal and oblique waves scatter at other frequencies, and are left out of the lines, the total and the shares.", "Stability away from Γ wasn't calculated.", "The remaining notes are on the crystal's structure and ground state.", "A real form can lie above another if it is made at high pressure or temperature. DFT can also misrank two forms, as r²SCAN puts rutile above anatase, and hcp Co above bcc."], "caution": "Some of these results are doubtful; see the notes after them.", "values": {"lines_allowed_by_symmetry": 3, "strongest_line_cm-1": null, "strongest_line_percent_of_area": null, "strongest_line_efficiency_1e-9_per_cm_per_sr": null, "total_efficiency_1e-9_per_cm_per_sr": null, "lines": [{"frequency_cm-1": 170, "symmetry": "T2", "area_percent_of_strongest": null, "kinetic_energy_and_motion": "Zn 50%, Ge 49%; stretches Zn–Ge"}, {"frequency_cm-1": 257, "symmetry": "T2", "area_percent_of_strongest": null, "kinetic_energy_and_motion": "Li 90%; stretches Li–Ge"}, {"frequency_cm-1": 376, "symmetry": "T2", "area_percent_of_strongest": null, "kinetic_energy_and_motion": "Li 99%; stretches Li–Ge"}], "optical_modes_by_where_symmetry_allows_them": {"Raman and infrared": "3T2"}, "mean_electronic_permittivity": 21.67}, "structure": {"cell": {"a": 6.099}, "sites": [["Li", "4a", 0, 0, 0], ["Li", "4c", 0.25, 0.25, 0.25], ["Zn", "4b", 0.5, 0.5, 0.5], ["Ge", "4d", 0.75, 0.75, 0.75]], "relaxed_in": "r²SCAN", "starting_structure": "a measured one from the Crystallography Open Database"}, "ground_state": {"method": "r²SCAN", "program": "dft", "energy_above_hull_meV_per_atom": 25, "magnetic_order": "none"}, "notes_on_the_results": {"notes": ["In r²SCAN the crystal has almost no gap, so any laser would be in resonance. So the lines' areas are unsettled, and nothing that rests on them counts as a value.", "By the unsettled areas, the line of largest area, at 376 cm⁻¹ and of symmetry T2, has an efficiency of 14014 × 10⁻⁹ per cm and steradian, and 76% of the area of all the transverse lines. Together, they have 18446 × 10⁻⁹ per cm and steradian.", "For the three strongest lines by the unsettled areas, the sites with at least 15% of the kinetic energy are: Li1 (63%) and Li2 (36%) in the T2 line at 376 cm⁻¹; Li2 (58%) and Li1 (33%) in the T2 line at 257 cm⁻¹; Zn (50%) and Ge (49%) in the T2 line at 170 cm⁻¹. An element's sites are numbered in the structure's order.", "With a least direct gap of only 0.97 eV in r²SCAN, the Raman strengths are rough, and in our test a gap of 1.2 eV gave ZnO the wrong strongest line. They grow fast as a gap narrows, so any error in the gap shows in them, and a laser of 2.33 eV that is near the real gap, or above it, gives other strengths, by resonance.", "The remaining notes are on the crystal's structure and ground state.", "The crystal lies 25 meV per atom above another structure of this formula, one from the Materials Project in space group P-3m1.", "In r²SCAN, a gap as narrow as this crystal's is often half the real one, or less."]}, "run_times": {"this_property": ["r²SCAN DFPT Γ-point phonons, permittivity and Born charges with their ground state (4 atoms, 7×7×7 k-mesh, 11×11×11 k-mesh for the density and further k-points of its own for the field's response): 21 s on 4 vCPUs (AMD EPYC).", "r²SCAN DFPT Raman tensors and χ⁽²⁾ with their ground state (4 atoms, 6×6×6 k-mesh, 10×10×10 k-mesh for the density and further k-points of its own for the field's response): 28 s on 16 vCPUs (AMD EPYC).", "Together these used 8.9 vCPU-minutes."]}}